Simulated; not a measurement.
{"material": "amorphous SiO₂/largely crystalline HfO₂ with an oxide layer of 50% Nd and 50% P", "family": "dipole layers between amorphous silica and largely crystalline hafnia", "design": {"dopant": "Nd", "codopant": "P", "share": 50}, "added_cations_1e14_per_cm2": {"Nd": 3.63, "P": 3.63}, "method": "Learned potentials made this structure. NEP89 quenched the two films, and PET-MAD relaxed them, and then, with every mass set to 25 u, melted the middle of the stack at 5000 K, held it at 3200 K for 4.5 ps, cooled it to 1400 K in 9 ps and then to 100 K, and relaxed it. r²SCAN in our DFT code at 500 eV (PAW, Γ point, dipole correction) then relaxed it for up to 12 steps, towards 0.12 eV/Å. Atoms tagged 0 stayed where the potentials put them, and those tagged 2 moved as one body. The undoped stacks' and crystalline oxides' values were calculated beforehand in our DFT code, with the same PAW files. A threshold shift is the vacuum step of a blank, which is the same stack with a layer of HfO₂, less this stack's. The learned potential is poor for open 4f shells, so it melted La in place of Nd, and only the DFT relaxation tells the two apart. There Nd is trivalent, with its 4f electrons held in the core, so their levels are left out of the gap. In trials with P alone, no chain of bonds joined the silica to the hafnia in 3 of 16 cells. The shift of such a cell is that of two separate faces with the oxide between them, and not of a bonded gate stack.", "check_against_measurements": "This method missed its check: for six elements, differences between mean shifts were 0.32 V off, where 0.25 was allowed and predicting no change gives 0.44. That supports a large change's direction, and not its size. The other quantities are unchecked. No measured shift was compared for Nd. No measured shift was compared for P.", "limits": "There is no silicon channel, gate metal or fixed charge, and the layer was put at the interface by hand. The potentials have no explicit long-range electrostatics. PET-MAD's energies favour large dipoles more than r²SCAN's do, so it probably exaggerates differences between layers. The slab's free faces can set its gap. The melt's height is fixed by an assumed volume for each oxide, which the added thickness mostly repeats.", "note": "This is one small glass. Its step scatters from glass to glass by 0.6 to 1.2 V, depending on the layer, so only the mean of many is a prediction. A state's shares are as our DFT code divides it among the atoms, and another division would give other shares.", "caution": "Some of these results are doubtful; see the notes after them.", "zero_of_the_shifts": "The blank only adds HfO₂ to HfO₂, which should shift nothing, yet its vacuum step lies 0.26 ± 0.05 V from that of the stack with no layer, for an unknown cause. So the zero of these shifts is unsure by about that much, and those from the blank were mostly more negative than the measured ones.", "threshold_shift_of_all_cells_V": {"mean": -0.519, "standard_error": 0.081, "cells": 128, "mean_from_the_stack_with_no_layer": -0.254}, "r2SCAN": {"vacuum_step_hafnia_less_silica_eV": -1.559, "slab_gap_eV": 4.224, "highest_filled_state_shares": {"O": 0.95, "Si": 0.05, "Hf": 0.0, "Nd": 0.0, "P": 0.0}, "lowest_empty_state_shares": {"O": 0.44, "Si": 0.0, "Hf": 0.47, "Nd": 0.09, "P": 0.0}, "threshold_shift_V": 0.034, "largest_force_left_eV_per_angstrom": 0.091, "dopants": {"Nd": {"effective_coordination_number": 5.31, "oxygen_bond_angstrom": 2.398, "share_of_its_oxygens_on_Si": 0.11, "share_of_its_oxygens_on_Hf": 0.47}, "P": {"effective_coordination_number": 3.95, "oxygen_bond_angstrom": 1.543, "share_of_its_oxygens_on_Si": 0.13, "share_of_its_oxygens_on_Hf": 0.27}}, "Si_O_Si_bridges": 47, "oxygens_on_one_Si": 3, "O_O_bonds": 0}, "structure_from_the_learned_potentials": {"cell_angstrom": [10.5, 10.5, 30.0], "elements": "O Si Si O O O Si O O O O Si O Si Si O Si Si O O O Si Si O O O O O O O O O Si O O O Si Si O O O Si O O O O Si O Si O Si O O O O Si O O Si Si O O Si Si O O Si O Si O O O Hf O O Hf O O Hf O O O Hf Hf Hf O O Hf O O Hf O O Hf O O O Hf O O O O O O Hf Hf O O O O O O O O O O O Hf Hf O O O O O O Hf Hf O O Hf O O Hf Hf Hf O O O O Hf O Hf Hf Hf Nd O O Nd Nd O O P O O O O O O P O O O O O P O P Nd", "tags": "110111100111101011111011101101111001010000000011000001100111110010010000122122112221122122111222111111122111211212221221112122122211222221111221111111111111111111111111", "positions_angstrom": [[1.188, 2.275, 9.695], [1.908, 8.29, 9.541], [0.545, 3.571, 8.969], [0.368, 2.808, 12.212], [0.243, 4.541, 10.326], [3.233, 4.824, 14.778], [4.656, 1.969, 11.679], [4.433, 6.752, 5.382], [5.133, 9.379, 5.878], [9.027, 9.232, 10.673], [4.755, 5.349, 9.53], [0.169, 4.411, 11.994], [9.278, 4.824, 12.686], [8.955, 9.348, 7.018], [4.517, 10.107, 13.43], [5.259, 4.156, 5.438], [9.646, 7.757, 10.843], [5.868, 7.935, 11.739], [7.382, 7.438, 11.97], [5.249, 1.318, 10.33], [6.917, 5.157, 12.918], [8.358, 6.497, 8.272], [2.503, 0.028, 11.426], [4.939, 3.566, 11.929], [3.084, 1.568, 11.489], [4.256, 7.725, 7.819], [8.97, 6.713, 9.752], [9.644, 7.122, 12.32], [6.817, 6.023, 8.196], [5.17, 1.009, 12.896], [5.109, 6.461, 11.666], [5.471, 8.811, 13.079], [5.819, 10.481, 9.619], [9.848, 2.943, 7.994], [9.446, 10.3, 8.232], [3.113, 9.765, 12.695], [4.066, 5.213, 5.816], [0.379, 1.713, 11.023], [5.896, 3.523, 7.848], [5.955, 1.586, 5.922], [10.474, 4.151, 5.705], [6.244, 3.152, 6.302], [1.408, 8.662, 8.055], [2.59, 8.597, 5.814], [10.284, 9.016, 6.093], [8.441, 7.936, 7.592], [5.872, 4.94, 11.696], [9.41, 1.364, 10.474], [6.064, 0.06, 6.536], [7.864, 3.404, 6.116], [1.165, 8.214, 6.522], [2.559, 4.74, 5.368], [1.379, 4.453, 7.871], [7.358, 0.287, 9.552], [0.926, 0.295, 11.558], [1.242, 4.994, 6.32], [0.971, 6.608, 6.351], [2.673, 6.849, 9.529], [8.279, 6.222, 12.816], [8.89, 0.025, 9.741], [5.631, 9.024, 10.46], [6.804, 4.473, 10.371], [9.262, 3.897, 6.78], [3.867, 6.323, 8.609], [2.746, 9.581, 10.114], [5.434, 0.229, 8.036], [4.122, 8.143, 6.221], [0.71, 7.971, 10.529], [6.134, 4.733, 8.909], [9.126, 5.378, 7.422], [7.634, 10.082, 6.379], [3.843, 5.244, 7.415], [3.77, 2.191, 19.412], [5.552, 7.557, 22.815], [5.551, 10.28, 22.622], [0.402, 2.124, 19.224], [9.052, 7.557, 22.814], [7.304, 5.071, 24.576], [0.34, 7.352, 19.253], [0.308, 3.613, 20.727], [9.054, 10.28, 22.622], [0.301, 2.63, 24.626], [9.052, 3.778, 24.203], [9.068, 4.749, 20.477], [7.333, 2.109, 19.262], [3.801, 5.071, 24.577], [9.05, 2.306, 22.814], [3.707, 7.445, 19.263], [3.801, 7.879, 24.629], [7.301, 2.629, 24.632], [9.069, 9.958, 20.515], [0.266, 8.832, 20.758], [5.55, 6.206, 18.818], [9.053, 9.027, 24.205], [0.302, 7.879, 24.628], [0.303, 10.322, 24.579], [7.298, 8.849, 20.526], [2.035, 4.717, 20.53], [2.004, 8.612, 18.99], [2.09, 3.343, 18.924], [7.244, 6.175, 20.858], [7.301, 0.874, 20.955], [9.033, 6.142, 19.001], [0.301, 5.072, 24.577], [2.052, 3.777, 24.203], [7.348, 7.376, 19.123], [1.44, 5.128, 12.913], [3.895, 6.196, 20.918], [7.302, 10.32, 24.579], [3.836, 0.892, 20.996], [7.216, 3.654, 20.539], [9.054, 5.031, 22.619], [1.128, 9.014, 15.95], [2.053, 10.28, 22.622], [5.552, 5.031, 22.621], [5.552, 2.306, 22.816], [9.158, 3.379, 18.88], [5.552, 3.778, 24.204], [7.301, 6.442, 23.103], [5.183, 3.552, 18.632], [3.825, 3.63, 20.825], [0.272, 6.127, 20.935], [2.052, 2.305, 22.814], [0.287, 0.877, 20.903], [3.802, 2.63, 24.63], [3.802, 1.191, 23.105], [5.504, 4.849, 20.397], [7.302, 7.879, 24.631], [2.051, 5.031, 22.62], [2.052, 9.027, 24.204], [0.1, 1.71, 17.199], [9.189, 8.693, 18.74], [0.301, 6.441, 23.102], [5.553, 9.027, 24.205], [0.3, 1.191, 23.104], [2.052, 7.557, 22.812], [3.802, 10.321, 24.58], [3.826, 8.876, 20.711], [2.107, 6.109, 19.119], [2.03, 9.982, 20.522], [7.575, 7.546, 16.825], [7.301, 1.191, 23.105], [3.801, 6.442, 23.103], [5.546, 10.031, 20.469], [9.524, 3.607, 16.389], [8.967, 0.788, 18.991], [5.532, 0.997, 19.041], [5.126, 4.328, 16.268], [5.277, 8.833, 16.331], [5.446, 8.709, 18.729], [4.297, 10.176, 15.001], [1.634, 7.614, 16.251], [7.513, 5.049, 16.272], [7.058, 0.087, 16.212], [0.595, 6.934, 17.155], [5.811, 6.567, 15.418], [8.241, 6.73, 14.508], [5.855, 2.286, 15.366], [7.324, 6.477, 15.723], [2.146, 0.86, 19.057], [0.797, 4.453, 15.241], [8.432, 1.824, 15.134], [3.098, 7.535, 16.803], [1.647, 6.792, 14.848], [7.11, 1.6, 15.888], [7.377, 2.371, 17.237], [1.813, 5.234, 14.439], [9.648, 10.189, 16.812]]}, "structure_after_r2SCAN": {"cell_angstrom": [10.5, 10.5, 30.0], "elements": "O Si Si O O O Si O O O O Si O Si Si O Si Si O O O Si Si O O O O O O O O O Si O O O Si Si O O O Si O O O O Si O Si O Si O O O O Si O O Si Si O O Si Si O O Si O Si O O O Hf O O Hf O O Hf O O O Hf Hf Hf O O Hf O O Hf O O Hf O O O Hf O O O O O O Hf Hf O O O O O O O O O O O Hf Hf O O O O O O Hf Hf O O Hf O O Hf Hf Hf O O O O Hf O Hf Hf Hf Nd O O Nd Nd O O P O O O O O O P O O O O O P O P Nd", "tags": "110111100111101011111011101101111001010000000011000001100111110010010000122122112221122122111222111111122111211212221221112122122211222221111221111111111111111111111111", "positions_angstrom": [[1.181, 2.254, 9.67], [1.924, 8.282, 9.528], [0.545, 3.571, 8.969], [0.351, 2.731, 12.172], [0.231, 4.526, 10.285], [3.322, 4.556, 14.53], [4.626, 1.92, 11.628], [4.433, 6.752, 5.382], [5.133, 9.379, 5.878], [9.037, 9.209, 10.672], [4.761, 5.358, 9.533], [0.194, 4.331, 11.921], [9.32, 4.749, 12.624], [8.955, 9.348, 7.018], [4.459, 10.06, 13.419], [5.259, 4.156, 5.438], [9.672, 7.74, 10.808], [5.842, 7.876, 11.751], [7.361, 7.384, 11.95], [5.213, 1.301, 10.269], [6.957, 5.051, 12.834], [8.358, 6.497, 8.272], [2.484, -0.008, 11.403], [4.928, 3.508, 11.904], [3.05, 1.534, 11.47], [4.256, 7.725, 7.819], [8.984, 6.693, 9.74], [9.651, 7.064, 12.256], [6.817, 6.023, 8.196], [5.133, 0.894, 12.785], [5.093, 6.396, 11.699], [5.404, 8.716, 13.122], [5.787, 10.438, 9.617], [9.848, 2.943, 7.994], [9.446, 10.3, 8.232], [3.052, 9.725, 12.69], [4.066, 5.213, 5.816], [0.357, 1.661, 10.968], [5.896, 3.523, 7.848], [5.955, 1.586, 5.922], [10.474, 4.151, 5.705], [6.244, 3.152, 6.302], [1.408, 8.662, 8.055], [2.59, 8.597, 5.814], [10.284, 9.016, 6.093], [8.441, 7.936, 7.592], [5.859, 4.881, 11.66], [9.376, 1.344, 10.447], [6.064, 0.06, 6.536], [7.864, 3.404, 6.116], [1.165, 8.214, 6.522], [2.559, 4.74, 5.368], [1.379, 4.453, 7.871], [7.331, 0.205, 9.579], [0.903, 0.24, 11.49], [1.242, 4.994, 6.32], [0.971, 6.608, 6.351], [2.674, 6.837, 9.529], [8.306, 6.132, 12.703], [8.87, -0.007, 9.734], [5.588, 8.992, 10.498], [6.804, 4.429, 10.349], [9.262, 3.897, 6.78], [3.867, 6.323, 8.609], [2.778, 9.564, 10.091], [5.434, 0.229, 8.036], [4.122, 8.143, 6.221], [0.729, 7.979, 10.52], [6.134, 4.733, 8.909], [9.126, 5.378, 7.422], [7.634, 10.082, 6.379], [3.843, 5.244, 7.415], [3.9, 1.854, 18.894], [5.693, 7.154, 22.314], [5.692, 9.877, 22.121], [0.557, 1.795, 18.726], [9.192, 7.153, 22.313], [7.444, 4.668, 24.076], [0.468, 7.041, 18.793], [0.44, 3.253, 20.235], [9.195, 9.877, 22.121], [0.442, 2.227, 24.126], [9.192, 3.375, 23.702], [9.211, 4.409, 19.968], [7.524, 1.739, 18.777], [3.941, 4.668, 24.076], [9.19, 1.903, 22.313], [3.842, 7.114, 18.789], [3.942, 7.476, 24.128], [7.442, 2.226, 24.131], [9.23, 9.613, 20.01], [0.404, 8.471, 20.316], [5.681, 5.9, 18.387], [9.194, 8.624, 23.704], [0.443, 7.476, 24.127], [0.443, 9.918, 24.078], [7.436, 8.516, 20.064], [2.175, 4.372, 20.02], [2.14, 8.288, 18.552], [2.225, 3.019, 18.434], [7.381, 5.794, 20.397], [7.474, 0.516, 20.457], [9.169, 5.847, 18.549], [0.441, 4.668, 24.076], [2.193, 3.374, 23.702], [7.465, 7.04, 18.703], [1.55, 4.981, 12.687], [4.008, 5.811, 20.429], [7.442, 9.917, 24.078], [3.971, 0.526, 20.483], [7.341, 3.303, 19.995], [9.194, 4.628, 22.118], [1.288, 8.852, 15.563], [2.193, 9.876, 22.121], [5.693, 4.628, 22.12], [5.693, 1.903, 22.315], [9.322, 3.082, 18.348], [5.693, 3.374, 23.703], [7.442, 6.039, 22.602], [5.222, 3.271, 18.055], [3.976, 3.247, 20.327], [0.422, 5.751, 20.444], [2.193, 1.902, 22.313], [0.428, 0.516, 20.406], [3.942, 2.227, 24.128], [3.942, 0.788, 22.604], [5.626, 4.49, 19.895], [7.443, 7.476, 24.13], [2.192, 4.628, 22.119], [2.193, 8.624, 23.703], [0.274, 1.429, 16.703], [9.371, 8.41, 18.258], [0.442, 6.038, 22.601], [5.693, 8.624, 23.704], [0.441, 0.788, 22.603], [2.192, 7.154, 22.311], [3.942, 9.918, 24.079], [3.979, 8.514, 20.249], [2.245, 5.779, 18.624], [2.177, 9.645, 20.035], [7.599, 7.236, 16.573], [7.442, 0.788, 22.604], [3.942, 6.039, 22.602], [5.676, 9.694, 19.966], [9.619, 3.23, 15.913], [9.156, 0.472, 18.49], [5.701, 0.71, 18.573], [5.258, 3.953, 15.802], [5.41, 8.521, 15.91], [5.557, 8.421, 18.246], [4.299, 10.142, 14.992], [1.808, 7.463, 15.869], [7.634, 4.72, 15.969], [7.185, -0.273, 15.727], [0.767, 6.75, 16.724], [5.882, 6.225, 15.16], [8.327, 6.569, 14.357], [6.118, 2.014, 14.867], [7.386, 6.156, 15.492], [2.282, 0.527, 18.564], [0.862, 4.365, 15.015], [8.653, 1.403, 14.697], [3.274, 7.386, 16.418], [1.876, 6.637, 14.485], [7.298, 1.237, 15.416], [7.567, 1.988, 16.766], [1.93, 5.058, 14.206], [9.801, 9.946, 16.321]]}, "notes_on_the_results": {"known_limit": "Where our DFT code holds a lanthanide's 4f shell in the core, it uses pslibrary's PAW files with an added f projector. That projector was set by agreement with VASP, so a repeat in VASP isn't wholly independent. "}, "run_times": ["melt and quench of 2 cells with the learned potential PET-MAD, 64 runs (168 atoms): 2,090 to 5,038 s each on 4 vCPUs (AMD EPYC, Intel Xeon).", "r²SCAN relaxation in our DFT code, 128 runs (168 atoms): 156 to 801 s each on 16 vCPUs (AMD EPYC, Intel Xeon).", "HSE06 single point in our DFT code, 4 runs (168 atoms): 459 to 855 s each on 16 vCPUs (AMD EPYC, Intel Xeon)."]}